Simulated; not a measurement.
{"formula": "BaCeAgS3", "space_group": "Cmcm", "property": "band gap", "method": {"name": "HSE06, without phonons or spin–orbit coupling", "program": "dft", "known_error": "We have no test on such magnets, and in our tests on 44 magnetic insulators of 3d metals HSE06 missed the measured gap by 0.7 eV on average."}, "notes": ["Whether the gap is direct is judged in the zone of the magnetic cell, which is twice as large as the crystal's primitive cell and folds its bands.", "The remaining notes are on the crystal's structure and ground state.", "r²SCAN leaves the 4f electron of trivalent Ce at the Fermi level, which can make an insulator a metal. A partly filled 4f shell has several states in r²SCAN, and a calculation can end in one that is up to 0.1 eV per atom above the lowest.", "r²SCAN+rVV10 can choose the wrong magnetic order, or give one to a crystal that really has none."], "caution": "The crystal's structure or ground state is in some doubt; see the notes after the results.", "values": {"band_gap_eV": 2.67, "gap_type": "indirect", "least_direct_gap_eV": 2.81}, "structure": {"cell": {"a": 4.219, "b": 13.645, "c": 10.609}, "sites": [["Ag", "4c", 0, 0.4712, 0.25], ["Ba", "4c", 0, 0.7471, 0.25], ["Ce", "4a", 0, 0, 0], ["S", "4c", 0, 0.0786, 0.25], ["S", "8f", 0, 0.3624, 0.0586]], "relaxed_in": "r²SCAN+rVV10", "starting_structure": "a calculated one from the Open Quantum Materials Database"}, "ground_state": {"method": "r²SCAN+rVV10", "program": "dft", "energy_above_hull_meV_per_atom": 0, "band_gap_eV": 0.67, "magnetic_order": "antiferromagnetic", "kind_of_order_is_decided_in_this_method": false}, "notes_on_the_results": {"notes": ["The remaining notes are on the crystal's structure and ground state.", "The magnetic order is undecided, since the states that were compared may fill their orbitals differently."]}, "run_times": {"this_property": ["HSE06 single point with band energies (24 atoms, 12 k-points, bands at 7 k-points, spin-polarised): 12 min on 32 vCPUs (Intel Xeon)."]}}